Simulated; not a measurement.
{"formula": "SrPdSi", "space_group": "P2_13", "property": "relaxed structure and formation energy", "method": {"name": "r²SCAN", "program": "dft", "known_error": "On alloys and other crystals with few anions or none in our tests, it missed measured formation enthalpies by 0.05 eV per atom and volumes by 1.5% on average."}, "notes": ["A learned potential took the relaxation's first steps, and DFT finished it. No distortion of lower symmetry was looked for, except any that an order of spins or orbitals brings, so the crystal may be unstable against one.", "The hull is built from a list of measured and predicted phases of these elements, in the same method. Most of those were relaxed by a learned potential and then loosely by DFT, which in a few left the potential's cell as it was.", "In our tests the cohesive energies of 22 transition metals missed by 0.4 eV per atom on average, and a compound carries its elements' errors in proportion.", "The states at the Fermi level are averaged over about 0.1 eV."], "caution": "Some of these results are doubtful; see the notes after them.", "structure": {"cell": {"a": 6.527}, "sites": [["Sr", "4a", 0.1195, 0.1195, 0.1195], ["Pd", "4a", 0.8405, 0.8405, 0.8405], ["Si", "4a", 0.4117, 0.4117, 0.4117]], "relaxed_in": "r²SCAN", "before_relaxation": {"source": "a calculated one from the Materials Project", "space_group": "P2_13", "cell": {"a": 6.531}, "sites": [["Sr", "4a", 0.1206, 0.1206, 0.1206], ["Pd", "4a", 0.8395, 0.8395, 0.8395], ["Si", "4a", 0.4114, 0.4114, 0.4114]]}}, "values": {"formation_energy_eV_per_atom": -0.807, "energy_above_hull_meV_per_atom": 0, "cohesive_energy_eV_per_atom": 4.33, "band_gap_eV": 0.0, "states_at_fermi_level_per_eV_per_atom": 0.2, "unenhanced_sommerfeld_coefficient_mJ_per_K2_per_mol_of_atoms": 0.47, "density_g_per_cm3": 5.31, "volume_Å3_per_atom": 23.17, "magnetic_order": "none", "dimensions_of_bonding": 3, "is_polar": false, "nearest_neighbours_Å": {"Pd–Si": 2.35, "Sr–Pd": 3.15}, "neighbours": {"Sr": "4 Pd (1 at 3.15 and 3 at 3.34 Å), 7 Si (1 at 3.30, 3 at 3.35 and 3 at 3.73 Å) and 6 Sr at 4.00 Å [3 more Pd at 3.82 Å]", "Pd": "3 Si at 2.35 Å and 4 Sr (1 at 3.15 and 3 at 3.34 Å)", "Si": "3 Pd at 2.35 Å and 4 Sr (1 at 3.30 and 3 at 3.35 Å) [3 more Sr at 3.73 Å]"}, "lowest_mixture_of_other_formulas": [{"formula": "Sr3Pd3Si2", "space_group": "Pnma", "share_of_atoms": 0.485, "formation_energy_eV_per_atom": -0.751, "structure_is_from": "Alexandria"}, {"formula": "Sr3Pd4Si4", "space_group": "Immm", "share_of_atoms": 0.333, "formation_energy_eV_per_atom": -0.771, "structure_is_from": "OQMD"}, {"formula": "Sr2PdSi3", "space_group": "Fmmm", "share_of_atoms": 0.182, "formation_energy_eV_per_atom": -0.701, "structure_is_from": "Alexandria"}], "energy_above_that_mixture_meV_per_atom": -59}, "notes_on_the_results": {"notes": ["The formation energy is relative to fcc Sr (ferromagnetic in r²SCAN, unlike the real metal; the moments lower it by about 8 meV per atom), fcc Pd (ferromagnetic in r²SCAN, unlike the real metal; the moments lower it by about 10 meV per atom) and diamond Si.", "Learned potentials relaxed some other structures of this formula and put them higher, and DFT didn't calculate them, so one may still be lower. The nearest is in space group P2_1/c, and is estimated to lie about 25 meV per atom higher.", "The relaxed crystal is itself among the listed phases, one from the Materials Project, and the Materials Project or the COD lists a sample in its space group.", "No lower state came from starting with parallel spins.", "Its electrons could fill whole bands, but these overlap the next by at least 1.03 eV."]}, "run_times": {"relaxation_and_ground_state": ["r²SCAN single point, 5 runs (12 atoms): from 6 s (128 k-points, light settings) to 29 s (128 k-points, spin-polarised, light settings) on 4 vCPUs (AMD EPYC), summing to 75 s.", "r²SCAN relaxation (12 atoms, 128 k-points, 5 steps): 26 s on 4 vCPUs (AMD EPYC).", "r²SCAN single point with band energies (12 atoms, 250 k-points, bands at 58 k-points): 16 s on 16 vCPUs (Intel Xeon).", "Together these used 11 vCPU-minutes."]}}